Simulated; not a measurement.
{"formula": "CuMg6MnO8", "space_group": "P4/mmm", "property": "phonon spectrum", "method": {"name": "harmonic phonons by finite displacements in r²SCAN+U", "program": "Our DFT code for the forces and phonopy 4.13 for the interpolation, with our own scripts for the force constants and sums", "known_error": "In our tests of r²SCAN, 11 of 136 crystals with a measured structure had an imaginary mode, and in 7 crystals whose lowest mode was at 20i to 73i cm⁻¹, VASP's lay within 9 cm⁻¹ of it."}, "notes": ["The force constants are from frozen waves at 6 distinct wavevectors, on a superlattice that is at least 8 Å across.", "The electrons are smeared by 0.15 eV, which weakens any anomaly that comes from the Fermi surface.", "The zone's boundary is listed only where a wave doubles the cell.", "r²SCAN can invent an imaginary mode in a magnetic metal: in our test it gave a stable ferromagnet (hcp Co) a large one, in two programs.", "The k-points can move a metal's low modes far: in our tests a denser mesh raised one by half in one metal, and made a large imaginary one real in another.", "The dispersion's lines are in the reciprocal axes of the conventional cell, and run from Γ up to the wave that doubles the primitive cell. A point with * is interpolated, which is least sure for the lowest branches, and can make a real mode imaginary. On a superlattice under 10 Å across, a low mode with * can be off by half or more, as one was in our test of HfVGe.", "A negative frequency is an imaginary one.", "The remaining notes are on the crystal's structure and ground state.", "r²SCAN binds monovalent Cu in oxides too weakly against divalent Cu and the metal, by about 0.1 eV for each Cu atom in our test against measurement. So it makes Cu₂O unstable against CuO and Cu, though the real one is stable.", "r²SCAN+U can choose the wrong magnetic order, or give one to a crystal that really has none."], "caution": "Some of these results are doubtful; see the notes after them.", "structure": {"cell": {"a": 4.215, "c": 8.56}, "sites": [["Cu", "1a", 0, 0, 0], ["Mg", "1b", 0, 0, 0.5], ["Mg", "1d", 0.5, 0.5, 0.5], ["Mg", "4i", 0, 0.5, 0.2525], ["Mn", "1c", 0.5, 0.5, 0], ["O", "2e", 0, 0.5, 0.5], ["O", "2f", 0, 0.5, 0], ["O", "2g", 0, 0, 0.2562], ["O", "2h", 0.5, 0.5, 0.2553]], "relaxed_in": "r²SCAN+U (U = 1.7 eV on Mn)", "starting_structure": "a calculated one from the Materials Project"}, "values": {"has_imaginary_modes": true, "most_imaginary_frequency_cm-1": -296, "most_imaginary_at": "A", "highest_frequency_cm-1": 621, "optical_frequencies_at_gamma_cm-1": [151, 151, 172, 198, 198, 202, 202, 247, 268, 268, 271, 284, 311, 323, 323, 324, 353, 372, 372, 374, 376, 383, 387, 387, 406, 406, 409, 409, 412, 412, 427, 430, 434, 434, 446, 446, 484, 484, 489, 489, 491, 538, 538, 576, 609], "frequencies_at_zone_boundary_cm-1": {"A": [-296, 146, 173, 173, 183, 199, 235, 235, 256, 262, 262, 265, 265, 268, 268, 271, 272, 316, 332, 338, 338, 346, 346, 352, 352, 354, 360, 360, 366, 369, 369, 388, 389, 389, 434, 437, 452, 462, 462, 475, 495, 526, 553, 553, 576, 576, 582, 590], "M": [-296, 146, 166, 173, 173, 200, 228, 228, 256, 262, 266, 266, 266, 267, 277, 295, 297, 297, 302, 321, 321, 329, 329, 346, 346, 352, 352, 353, 368, 369, 394, 406, 409, 409, 430, 434, 446, 471, 471, 493, 503, 522, 555, 555, 571, 571, 581, 585], "R": [-228, 144, 153, 168, 178, 186, 222, 234, 247, 256, 256, 256, 268, 305, 323, 325, 328, 331, 335, 339, 341, 342, 356, 361, 372, 378, 380, 383, 388, 393, 393, 394, 399, 421, 422, 424, 431, 456, 466, 479, 483, 484, 485, 486, 550, 553, 606, 613], "X": [-222, 142, 149, 160, 173, 191, 225, 229, 240, 249, 264, 267, 290, 306, 307, 313, 321, 325, 326, 341, 342, 344, 353, 355, 362, 380, 385, 387, 393, 395, 396, 397, 403, 417, 433, 445, 449, 460, 460, 465, 469, 475, 486, 492, 556, 562, 602, 606], "Z": [94, 94, 104, 104, 121, 136, 187, 194, 194, 216, 216, 268, 268, 287, 293, 306, 320, 321, 321, 361, 373, 373, 376, 390, 393, 393, 394, 394, 408, 408, 420, 422, 422, 422, 431, 432, 432, 454, 454, 457, 459, 459, 507, 507, 534, 534, 568, 621]}, "dispersion_cm-1": {"(ζ, 0, 0)": {"ζ = 0": [0, 0, 0, 151, 151, 172, 198, 198, 202, 202, 247, 268, 268, 271, 284, 311, 323, 323, 324, 353, 372, 372, 374, 377, 383, 387, 387, 406, 406, 409, 409, 412, 412, 427, 430, 434, 434, 446, 446, 484, 484, 489, 489, 491, 538, 538, 576, 609], "ζ = 1/4*": [45, 98, 100, 165, 177, 187, 194, 203, 204, 240, 244, 269, 281, 288, 292, 298, 305, 310, 337, 352, 355, 356, 358, 370, 377, 391, 396, 399, 402, 411, 413, 414, 415, 419, 431, 435, 437, 450, 452, 467, 477, 477, 488, 520, 524, 569, 571, 588], "ζ = 1/2": [-222, 142, 149, 160, 173, 191, 225, 229, 240, 249, 264, 267, 290, 306, 307, 313, 321, 325, 326, 341, 342, 344, 353, 355, 362, 380, 385, 387, 393, 395, 396, 397, 403, 417, 433, 445, 449, 460, 460, 465, 469, 475, 486, 492, 556, 562, 602, 606]}, "(ζ, ζ, 0)": {"ζ = 0": [0, 0, 0, 151, 151, 172, 198, 198, 202, 202, 247, 268, 268, 271, 284, 311, 323, 323, 324, 353, 372, 372, 374, 377, 383, 387, 387, 406, 406, 409, 409, 412, 412, 427, 430, 434, 434, 446, 446, 484, 484, 489, 489, 491, 538, 538, 576, 609], "ζ = 1/4*": [-51, 129, 133, 168, 172, 182, 207, 216, 219, 242, 243, 258, 258, 277, 285, 293, 303, 310, 329, 334, 336, 354, 358, 374, 392, 397, 398, 400, 405, 406, 411, 414, 415, 420, 428, 430, 432, 441, 442, 463, 468, 482, 487, 538, 552, 569, 569, 585], "ζ = 1/2": [-296, 146, 166, 173, 173, 200, 228, 228, 256, 262, 266, 266, 266, 267, 277, 295, 297, 297, 302, 321, 321, 329, 329, 346, 346, 352, 352, 353, 368, 369, 394, 406, 409, 409, 430, 434, 446, 471, 471, 493, 503, 522, 555, 555, 571, 571, 581, 585]}, "(0, 0, ζ)": {"ζ = 0": [0, 0, 0, 151, 151, 172, 198, 198, 202, 202, 247, 268, 268, 271, 284, 311, 323, 323, 324, 353, 372, 372, 374, 377, 383, 387, 387, 406, 406, 409, 409, 412, 412, 427, 430, 434, 434, 446, 446, 484, 484, 489, 489, 491, 538, 538, 576, 609], "ζ = 1/4*": [52, 52, 66, 136, 136, 170, 194, 194, 209, 211, 211, 268, 268, 276, 305, 306, 316, 322, 322, 362, 372, 372, 375, 383, 388, 388, 394, 400, 400, 408, 408, 418, 418, 425, 431, 434, 434, 448, 448, 470, 470, 477, 501, 501, 536, 536, 573, 615], "ζ = 1/2": [94, 94, 104, 104, 121, 136, 187, 194, 194, 216, 216, 268, 268, 287, 293, 306, 320, 321, 321, 361, 373, 373, 376, 390, 393, 393, 394, 394, 408, 408, 420, 422, 422, 422, 431, 432, 432, 454, 454, 457, 459, 459, 507, 507, 534, 534, 568, 621]}}, "density_of_states": {"bin_width_cm-1": 40, "percent_of_modes": [0, 0, 1, 3, 7, 6, 9, 8, 10, 13, 16, 9, 4, 4, 5, 1], "percent_imaginary": 1.7}, "mean_frequency_cm-1": null, "zero_point_energy_meV_per_atom": null, "vibrational_entropy_J_per_K_mol_atoms": null, "isochoric_heat_capacity_J_per_K_mol_atoms": null}, "ground_state": {"method": "r²SCAN+U", "program": "our DFT code", "energy_above_hull_meV_per_atom": 66, "magnetic_order": "ferromagnetic", "kind_of_order_is_decided_in_this_method": false}, "notes_on_the_results": {"notes": ["The imaginary modes weren't calculated again with more k-points, although too few can make one where the bands are steep.", "There are imaginary modes at 4 of the 6 wavevectors that were calculated. The lowest calculated mode is 296i cm⁻¹ at A. It has 100% of its kinetic energy on O, and moves the atoms mostly perpendicular to c. O moves furthest. So the crystal, as calculated, would distort at 0 K.", "The sums over the modes don't count as values, since they need every mode to be real. With every imaginary mode, which is 1.7% of all, taken as a real one of the same size, the sums over the zone give a mean frequency of 356 cm⁻¹, a zero-point energy of 66.3 meV per atom, and at 298 K an entropy of 16.4 and a heat capacity of 19.4 J/(K·mol of atoms).", "It's calculated as a metal, without LO–TO splitting, so if the real crystal has a gap, the top of each band of modes may be too low.", "The forces are those of its calculated ferromagnetic order at 0 K.", "The remaining notes are on the crystal's structure and ground state.", "Another structure of this formula, one from the Materials Project in space group P4/mmm too but with its atoms arranged differently, lies 10 meV per atom below the crystal.", "The magnetic order is undecided, since the lowest states are too close to rank with confidence.", "The ground state's Fermi level lies about 1.2 eV below a gap of about 1.3 eV, with 1 hole between them for every 16 atoms.", "The crystal comes out as a metal with its U, which suits insulators: a U favours moments, and an order of charges or orbitals that would open a gap can be missed."]}, "run_times": {"this_property": ["Our DFT code, r²SCAN+U single point, 49 runs (spin-polarised): from 15 s (16 atoms, 512 k-points) to 2.6 min (32 atoms, 256 k-points) on 16 vCPUs (AMD EPYC), summing to 75 min.", "phonopy, phonon spectrum and thermal properties from given force constants (16 atoms): 1 s on 4 vCPUs (AMD EPYC).", "phonopy, phonon density of states from given force constants (16 atoms): 1 s on 4 vCPUs (AMD EPYC).", "phonopy, phonon dispersion from given force constants (16 atoms): 1 s on 4 vCPUs (AMD EPYC).", "Together these used 20 vCPU-hours."]}}